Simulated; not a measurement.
{"formula": "CoFeAlO4", "space_group": "P4_122", "property": "effective masses", "method": {"name": "r²SCAN+U without spin–orbit coupling or phonons, as the bare bands' conductivity masses, averaged over each edge's carriers at 300 K", "program": "The DFT code and BoltzTraP2 26.3.1"}, "notes": ["A carrier's mass is the harmonic mean over directions.", "The distance to the next band is the least at one k-point, among the states within 0.1 eV of the edge.", "A density-of-states mass is that of one band with both spins which would hold as many carriers.", "The moments are held in their order, which a real crystal may have lost at 300 K. Another order, even of nearly the same energy, can halve or double a heavy mass.", "These masses can depend strongly on the U, and with the same U two codes differed by a quarter in one of our tests. Real carriers in such a crystal may hop as small polarons, which are left out.", "Coordinates of k are in the reciprocal axes of the conventional cell.", "The remaining notes are on the crystal's structure and ground state.", "In our tests on oxides, the gap in r²SCAN with a U missed measured ones by 0.5 eV on average, and was about as often too wide as too narrow.", "r²SCAN+U can choose the wrong magnetic order, or give one to a crystal that really has none."], "caution": "Some of these results are doubtful; see the notes after them.", "structure": {"cell": {"a": 5.865, "c": 8.25}, "sites": [["Co", "4c", 0.2509, 0.2509, 0.375], ["Fe", "4a", 0, 0.2573, 0], ["Al", "4b", 0.5, 0.2576, 0], ["O", "8d", 0.032, 0.2622, 0.7546], ["O", "8d", 0.2622, 0.4801, 0.9812]], "relaxed_in": "r²SCAN+U (U = 2.3 eV on Co and 2.5 eV on Fe)", "starting_structure": "a calculated one from the Open Quantum Materials Database"}, "values": {"electron_mass_mₑ": 11, "electron_masses_by_direction_mₑ": {"in the ab plane": 25, "along c": 5.0}, "electron_density_of_states_mass_mₑ": 5.5, "effective_density_of_conduction_states_at_300_K_per_cm3": 3.2e+20, "conduction_bottom_at": "Γ", "distance_to_the_next_conduction_band_of_its_spin_eV": 0.07, "distance_to_the_conduction_bottom_of_the_other_spin_eV": 1.69, "hole_mass_mₑ": 2.4, "hole_masses_by_direction_mₑ": {"in the ab plane": 1.8, "along c": 6.1}, "hole_density_of_states_mass_mₑ": 2.9, "effective_density_of_valence_states_at_300_K_per_cm3": 1.3e+20, "valence_top_at": "near k = (0, 0, 0.27)", "distance_to_the_next_valence_band_of_its_spin_eV": 0.0, "distance_to_the_valence_top_of_the_other_spin_eV": 0.65}, "ground_state": {"method": "r²SCAN+U", "program": "dft", "energy_above_hull_meV_per_atom": 11, "magnetic_order": "ferrimagnetic"}, "notes_on_the_results": {"on_the_method": {"known_error": "We have no test on magnets or on bands as narrow as its electrons', whose masses depend strongly on the functional and the U, and whose real carriers often hop as small polarons."}}, "run_times": {"this_property": ["r²SCAN+U single point with band energies, 6 runs (28 atoms, 150 k-points, spin-polarised): from 21 s (bands at 1 k-point) to 2.5 min (bands at 320 k-points) on 16 vCPUs (AMD EPYC), summing to 9.2 min.", "BoltzTraP2, band interpolation and Boltzmann transport (28 atoms, 14 bands, 411 irreducible k-points): 7 s on 4 vCPUs (AMD EPYC).", "Together these used 2.5 vCPU-hours."]}}